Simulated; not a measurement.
{"material": "amorphous SiO₂/largely crystalline HfO₂ with an oxide layer of 75% Pa and 25% V", "family": "dipole layers between amorphous silica and largely crystalline hafnia", "design": {"dopant": "V", "codopant": "Pa", "share": 75}, "added_cations_1e14_per_cm2": {"Pa": 5.44, "V": 1.81}, "method": "Learned potentials made this structure. NEP89 quenched the two films, and PET-MAD relaxed them, and then, with every mass set to 25 u, melted the middle of the stack at 5000 K, held it at 3200 K for 4.5 ps, cooled it to 1400 K in 9 ps and then to 100 K, and relaxed it. r²SCAN at 500 eV (PAW, Γ point, dipole correction) then relaxed it for up to 12 steps, towards 0.12 eV/Å. Atoms tagged 0 stayed where the potentials put them, and those tagged 2 moved as one body. The undoped stacks' and crystalline oxides' values were calculated beforehand in the DFT code, with the same PAW files. A threshold shift is the vacuum step of a blank, which is the same stack with a layer of HfO₂, less this stack's.", "check_against_measurements": "This method missed its check: for six elements, differences between mean shifts were 0.32 V off, where 0.25 was allowed and predicting no change gives 0.44. That supports a large change's direction, and not its size. The other quantities are unchecked. No measured shift was compared for Pa. No measured shift was compared for V.", "limits": "There is no silicon channel, gate metal or fixed charge, and the layer was put at the interface by hand. The potentials have no explicit long-range electrostatics. PET-MAD's energies favour large dipoles more than r²SCAN's do, so it probably exaggerates differences between layers. The slab's free faces can set its gap. The melt's height is fixed by an assumed volume for each oxide, which the added thickness mostly repeats.", "note": "This is one small glass. Its step scatters from glass to glass by 0.6 to 1.2 V, depending on the layer, so only the mean of many is a prediction. A state's shares are as the DFT code divides it among the atoms, and another division would give other shares.", "zero_of_the_shifts": "The blank only adds HfO₂ to HfO₂, which should shift nothing, yet its vacuum step lies 0.26 ± 0.05 V from that of the stack with no layer, for an unknown cause. So the zero of these shifts is unsure by about that much, and those from the blank were mostly more negative than the measured ones.", "threshold_shift_of_all_cells_V": {"mean": -0.267, "standard_error": 0.06, "cells": 127, "mean_from_the_stack_with_no_layer": -0.001}, "r2SCAN": {"vacuum_step_hafnia_less_silica_eV": -1.267, "slab_gap_eV": 2.626, "highest_filled_state_shares": {"O": 0.93, "Si": 0.07, "Hf": 0.0, "Pa": 0.0, "V": 0.0}, "lowest_empty_state_shares": {"O": 0.12, "Si": 0.0, "Hf": 0.01, "Pa": 0.85, "V": 0.02}, "threshold_shift_V": 0.037, "largest_force_left_eV_per_angstrom": 0.157, "dopants": {"Pa": {"effective_coordination_number": 5.71, "oxygen_bond_angstrom": 2.193, "share_of_its_oxygens_on_Si": 0.15, "share_of_its_oxygens_on_Hf": 0.52}, "V": {"effective_coordination_number": 3.91, "oxygen_bond_angstrom": 1.715, "share_of_its_oxygens_on_Si": 0.0, "share_of_its_oxygens_on_Hf": 0.38}}, "Si_O_Si_bridges": 45, "oxygens_on_one_Si": 5, "O_O_bonds": 0}, "structure_from_the_learned_potentials": {"cell_angstrom": [10.5, 10.5, 30.0], "elements": "O Si O O Si Si O O O O O Si O Si O Si O O Si O O O O Si Si O Si O Si O Si O O O Si Si O O Si O O O Si O Si O Si Si Si O O O Si Si O O O Si O O O O O O O Si O O O O O O O O O Hf Hf O O O O O O O O Hf O O O O O O O Hf O O O O O O Hf Hf O O O O Hf O Hf Hf O O O Hf Hf O O O O Hf O O O Hf O Hf O O O Hf Hf Hf O Hf O Hf O Hf Hf Hf Hf O O Hf O Pa O Pa O O O O Pa Pa O O Pa O O O O O O O O V O O Pa V O O", "tags": "1000001100100110001011011011110010101011100100010011000011100010000010102122111222221221122212122111122111111221111212211121222222222211112211111111111111111111111111111111", "positions_angstrom": [[8.404, 9.439, 9.782], [5.124, 1.172, 6.4], [5.323, 3.706, 8.738], [8.865, 1.651, 6.103], [7.66, 2.62, 6.622], [10.136, 1.412, 7.074], [6.064, 0.389, 16.496], [3.76, 0.443, 10.52], [8.237, 4.099, 6.37], [4.528, 6.225, 8.744], [0.342, 8.454, 12.496], [8.641, 9.618, 8.23], [7.549, 8.554, 5.379], [3.423, 1.011, 12.002], [2.65, 2.396, 11.81], [0.167, 6.698, 8.765], [8.772, 8.165, 7.528], [3.753, 8.69, 9.206], [2.882, 9.964, 9.585], [9.89, 0.076, 7.952], [10.156, 4.122, 10.357], [4.9, 1.215, 12.69], [0.75, 8.021, 7.968], [9.799, 7.432, 11.75], [1.855, 9.032, 12.195], [2.434, 0.303, 8.264], [7.317, 8.833, 10.805], [8.248, 7.927, 11.788], [2.983, 3.989, 11.722], [3.316, 4.362, 10.159], [5.025, 7.752, 8.789], [9.002, 6.321, 5.56], [6.208, 1.885, 10.478], [10.246, 2.674, 8.102], [8.637, 2.596, 13.713], [6.013, 2.256, 8.935], [2.428, 10.483, 12.815], [3.163, 4.462, 7.341], [9.789, 2.716, 9.67], [5.597, 6.297, 13.909], [6.678, 10.052, 11.655], [3.552, 1.296, 6.02], [1.809, 5.321, 7.039], [2.963, 7.992, 12.772], [9.44, 5.14, 6.588], [1.423, 5.681, 8.592], [2.34, 0.419, 6.654], [10.451, 4.522, 11.953], [8.935, 7.883, 5.92], [7.305, 10.165, 7.506], [1.753, 9.354, 10.583], [9.724, 3.384, 12.819], [4.047, 4.688, 8.733], [1.264, 8.144, 6.419], [5.156, 1.198, 8.038], [0.493, 4.634, 6.318], [6.184, 8.011, 9.945], [6.357, 1.116, 11.907], [9.246, 1.544, 10.466], [9.471, 5.82, 8.066], [0.996, 1.225, 6.249], [10.416, 8.448, 5.516], [9.809, 5.941, 12.388], [2.024, 6.709, 6.172], [6.22, 2.295, 5.91], [6.49, 9.203, 6.458], [7.465, 2.416, 8.226], [5.609, 8.139, 7.313], [10.28, 7.187, 10.218], [2.268, 9.375, 6.132], [1.547, 4.668, 12.106], [5.518, 10.246, 5.723], [4.223, 4.999, 24.571], [2.801, 1.445, 20.704], [6.707, 10.247, 22.804], [8.182, 3.248, 24.19], [9.063, 6.732, 20.525], [5.284, 8.492, 20.969], [8.362, 1.787, 17.169], [1.457, 3.244, 22.805], [4.225, 8.496, 24.568], [6.704, 3.249, 22.808], [9.429, 3.256, 22.603], [4.225, 1.498, 24.568], [3.851, 1.607, 17.68], [5.592, 4.999, 23.098], [4.182, 10.25, 22.611], [7.436, 3.292, 18.958], [9.448, 1.628, 14.709], [1.457, 6.744, 22.807], [1.783, 1.492, 24.618], [9.477, 1.5, 24.557], [3.391, 8.929, 16.016], [0.344, 4.995, 23.09], [2.266, 3.248, 18.982], [7.037, 8.499, 24.619], [1.782, 4.992, 24.62], [7.941, 4.989, 20.729], [2.736, 4.962, 20.815], [5.318, 1.612, 20.677], [1.324, 1.364, 19.254], [0.347, 8.494, 23.088], [4.178, 6.75, 22.612], [5.285, 4.954, 20.963], [2.699, 2.488, 15.56], [7.699, 10.096, 18.77], [3.484, 3.654, 17.036], [2.416, 6.732, 19.1], [6.492, 8.389, 19.23], [0.347, 1.494, 23.087], [7.038, 1.497, 24.618], [4.809, 3.824, 18.685], [0.04, 1.559, 20.823], [9.069, 10.217, 20.442], [3.86, 3.273, 20.471], [1.783, 8.496, 24.618], [7.978, 8.516, 20.735], [6.706, 6.747, 22.808], [1.46, 10.245, 22.802], [1.24, 5.054, 19.371], [9.87, 5.621, 16.131], [5.156, 6.761, 19.041], [9.476, 5.0, 24.564], [8.996, 3.26, 20.491], [9.477, 8.496, 24.559], [8.183, 6.746, 24.192], [4.177, 3.253, 22.613], [9.43, 6.749, 22.603], [7.035, 4.997, 24.621], [2.928, 3.244, 24.197], [8.183, 10.246, 24.188], [5.594, 1.497, 23.097], [9.433, 10.248, 22.603], [2.929, 10.244, 24.194], [0.039, 8.515, 20.922], [6.446, 5.136, 19.2], [2.729, 8.524, 20.75], [3.847, 6.745, 20.547], [2.929, 6.744, 24.197], [5.595, 8.498, 23.096], [3.852, 10.187, 20.487], [10.415, 6.664, 19.084], [0.003, 4.929, 21.006], [1.227, 8.389, 19.235], [2.385, 10.147, 18.844], [2.85, 0.536, 16.188], [5.628, 8.944, 14.508], [8.724, 3.904, 16.864], [0.92, 7.9, 17.119], [5.251, 2.993, 15.922], [6.266, 8.269, 17.091], [1.76, 5.046, 17.226], [3.959, 7.483, 14.658], [5.558, 4.349, 14.546], [8.014, 1.442, 20.531], [8.321, 9.449, 15.643], [6.39, 1.33, 18.679], [1.044, 10.216, 15.42], [7.417, 1.897, 12.866], [0.874, 1.521, 17.261], [4.137, 4.314, 12.793], [7.885, 3.702, 14.685], [7.034, 4.939, 17.038], [4.126, 5.305, 15.863], [7.703, 6.748, 18.974], [6.571, 9.387, 15.89], [5.152, 10.055, 18.953], [10.038, 3.703, 18.761], [9.805, 0.288, 16.395], [0.944, 6.371, 16.359], [1.825, 6.581, 14.957], [10.354, 10.168, 18.856]]}, "structure_after_r2SCAN": {"cell_angstrom": [10.5, 10.5, 30.0], "elements": "O Si O O Si Si O O O O O Si O Si O Si O O Si O O O O Si Si O Si O Si O Si O O O Si Si O O Si O O O Si O Si O Si Si Si O O O Si Si O O O Si O O O O O O O Si O O O O O O O O O Hf Hf O O O O O O O O Hf O O O O O O O Hf O O O O O O Hf Hf O O O O Hf O Hf Hf O O O Hf Hf O O O O Hf O O O Hf O Hf O O O Hf Hf Hf O Hf O Hf O Hf Hf Hf Hf O O Hf O Pa O Pa O O O O Pa Pa O O Pa O O O O O O O O V O O Pa V O O", "tags": "1000001100100110001011011011110010101011100100010011000011100010000010102122111222221221122212122111122111111221111212211121222222222211112211111111111111111111111111111111", "positions_angstrom": [[8.352, 9.468, 9.786], [5.124, 1.172, 6.4], [5.323, 3.706, 8.738], [8.865, 1.651, 6.103], [7.66, 2.62, 6.622], [10.136, 1.412, 7.074], [5.202, 0.496, 16.16], [3.705, 0.419, 10.531], [8.237, 4.099, 6.37], [4.528, 6.225, 8.744], [0.107, 8.609, 12.399], [8.641, 9.618, 8.23], [7.549, 8.554, 5.379], [3.33, 1.014, 11.984], [2.542, 2.383, 11.764], [0.167, 6.698, 8.765], [8.772, 8.165, 7.528], [3.753, 8.69, 9.206], [2.851, 9.946, 9.569], [9.89, 0.076, 7.952], [10.003, 4.168, 10.3], [4.81, 1.244, 12.652], [0.75, 8.021, 7.968], [9.685, 7.462, 11.705], [1.645, 9.095, 12.126], [2.434, 0.303, 8.264], [7.247, 8.816, 10.765], [8.122, 7.884, 11.751], [2.835, 3.976, 11.628], [3.234, 4.324, 10.093], [5.025, 7.752, 8.789], [9.002, 6.321, 5.56], [6.18, 1.863, 10.465], [10.246, 2.674, 8.102], [8.343, 2.7, 13.533], [6.013, 2.256, 8.935], [2.293, 10.511, 12.8], [3.163, 4.462, 7.341], [9.852, 2.691, 9.679], [5.07, 6.551, 14.031], [6.483, 9.969, 11.589], [3.552, 1.296, 6.02], [1.809, 5.321, 7.039], [2.612, 7.957, 12.731], [9.44, 5.14, 6.588], [1.423, 5.681, 8.592], [2.34, 0.419, 6.654], [10.305, 4.559, 11.889], [8.935, 7.883, 5.92], [7.305, 10.165, 7.506], [1.665, 9.387, 10.52], [9.512, 3.443, 12.728], [4.047, 4.688, 8.733], [1.264, 8.144, 6.419], [5.156, 1.198, 8.038], [0.493, 4.634, 6.318], [6.181, 7.946, 9.91], [6.236, 1.033, 11.855], [9.528, 1.469, 10.509], [9.471, 5.82, 8.066], [0.996, 1.225, 6.249], [10.416, 8.448, 5.516], [9.728, 5.986, 12.367], [2.024, 6.709, 6.172], [6.22, 2.295, 5.91], [6.49, 9.203, 6.458], [7.465, 2.416, 8.226], [5.609, 8.139, 7.313], [10.233, 7.194, 10.202], [2.268, 9.375, 6.132], [1.404, 4.639, 12.023], [5.518, 10.246, 5.723], [3.248, 4.974, 24.133], [1.855, 1.455, 20.326], [5.733, 10.222, 22.366], [7.208, 3.223, 23.752], [8.146, 6.72, 20.074], [4.346, 8.446, 20.509], [7.585, 1.666, 16.877], [0.483, 3.22, 22.367], [3.25, 8.472, 24.13], [5.73, 3.224, 22.37], [8.455, 3.231, 22.165], [3.251, 1.473, 24.13], [3.028, 1.582, 17.296], [4.618, 4.974, 22.66], [3.208, 10.225, 22.173], [6.689, 3.336, 18.464], [9.024, 2.08, 14.866], [0.483, 6.72, 22.369], [0.808, 1.468, 24.18], [8.503, 1.475, 24.119], [2.575, 9.001, 15.873], [-0.631, 4.97, 22.652], [1.458, 3.238, 18.549], [6.062, 8.474, 24.181], [0.808, 4.967, 24.182], [7.034, 4.973, 20.303], [1.843, 4.958, 20.388], [4.376, 1.591, 20.264], [0.413, 1.409, 18.896], [-0.628, 8.469, 22.649], [3.204, 6.725, 22.174], [4.383, 4.95, 20.519], [1.834, 2.564, 15.2], [6.788, 10.047, 18.311], [2.687, 3.659, 16.644], [1.522, 6.751, 18.665], [5.56, 8.373, 18.767], [-0.627, 1.469, 22.649], [6.063, 1.472, 24.18], [4.052, 3.701, 18.31], [-0.934, 1.526, 20.431], [8.11, 10.185, 20.004], [2.978, 3.248, 20.058], [0.808, 8.471, 24.18], [7.02, 8.486, 20.287], [5.732, 6.722, 22.37], [0.485, 10.22, 22.364], [0.384, 5.033, 18.976], [9.102, 5.534, 15.75], [4.261, 6.71, 18.564], [8.501, 4.975, 24.126], [8.104, 3.228, 20.066], [8.503, 8.471, 24.121], [7.209, 6.721, 23.753], [3.203, 3.228, 22.175], [8.456, 6.724, 22.164], [6.061, 4.972, 24.183], [1.954, 3.219, 23.759], [7.209, 10.221, 23.75], [4.62, 1.472, 22.658], [8.459, 10.223, 22.164], [1.955, 10.219, 23.756], [-0.927, 8.498, 20.468], [5.59, 5.099, 18.793], [1.804, 8.51, 20.347], [2.953, 6.75, 20.098], [1.955, 6.719, 23.759], [4.621, 8.473, 22.658], [2.925, 10.186, 20.05], [9.531, 6.599, 18.662], [-0.925, 4.88, 20.564], [0.329, 8.401, 18.832], [1.474, 10.164, 18.492], [2.037, 0.596, 15.764], [4.752, 9.241, 14.159], [8.111, 3.726, 16.484], [-0.081, 8.003, 16.747], [4.448, 3.032, 15.619], [5.305, 8.282, 16.551], [0.941, 5.072, 16.862], [3.342, 7.491, 14.715], [5.146, 4.532, 14.514], [7.04, 1.425, 20.028], [7.47, 9.648, 15.144], [5.509, 1.354, 18.252], [0.223, 10.257, 14.978], [7.435, 1.648, 12.733], [0.13, 1.384, 16.882], [3.985, 4.364, 12.671], [7.312, 3.769, 14.24], [6.355, 4.836, 16.478], [3.405, 5.38, 15.637], [6.8, 6.732, 18.507], [5.732, 9.537, 15.485], [4.284, 10.07, 18.561], [9.324, 3.496, 18.394], [9.055, 0.151, 16.117], [0.092, 6.415, 16.046], [1.054, 6.654, 14.729], [9.441, 10.187, 18.446]]}, "run_times": ["melt and quench of 2 cells with the learned potential PET-MAD, 64 runs (172 atoms): 1,989 to 6,439 s each on 4 vCPUs (AMD EPYC, Intel Xeon).", "r²SCAN relaxation, 128 runs (172 atoms): 423 to 2,079 s each on 16 vCPUs (AMD EPYC, Intel Xeon).", "HSE06 single point, 4 runs (172 atoms): 623 to 1,666 s each on 16 vCPUs (AMD EPYC, Intel Xeon)."]}